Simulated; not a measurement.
{"formula": "Li3TlTiS4", "space_group": "P-43m", "property": "point defect", "of": {"defect": "F on S's site"}, "method": {"name": "r²SCAN+rVV10 supercell at one k-point, searched from several starting structures in PBEsol, corrected for its size, and set against HSE06's band edges", "program": "VASP 6.6.1, with our DFT code for the band edges and the permittivity, and pydefect 0.10.1 for the correction"}, "notes": ["Charges from +1 to −1 were calculated, in a supercell of 54 atoms whose images lie 10.5 Å apart. There, at one mean-value k-point, away from Γ, VASP relaxed 14 defect structures with PBEsol, and then, with r²SCAN+rVV10, the best at each charge that the defect held. A relaxation stops, often at its first step in the second functional, once it is predicted to gain under 4 meV more in the first or 8 meV in the second, and that gain is counted. One that runs out of steps may have up to 50 meV left. The size correction (after Kumagai and Oba) uses a static permittivity of 7.6.", "The remaining notes are on the crystal's structure and ground state.", "The gap in r²SCAN+rVV10 is typically 20 to 30% too narrow, by our tests."], "caution": "Some of these results are doubtful; see the notes after them.", "structure": {"cell": {"a": 6.075}, "sites": [["Li", "3c", 0, 0.5, 0.5], ["Tl", "1a", 0, 0, 0], ["Ti", "1b", 0.5, 0.5, 0.5], ["S", "4e", 0.2869, 0.2869, 0.2869]], "relaxed_in": "r²SCAN+rVV10", "starting_structure": "a calculated one, made by putting other elements into a structure from the Materials Project or the Crystallography Open Database and relaxing it with the learned potential PET-OMat"}, "values": {"host_band_gap_eV": 3.6, "stable_charges": [1, 0, -1], "transition_levels": [{"charges": "+1/0", "above_valence_band_eV": 2.66, "below_conduction_band_eV": 0.94}, {"charges": "0/-1", "above_valence_band_eV": 3.48, "below_conduction_band_eV": 0.12}], "formation_energy_with_fermi_level_at_valence_band_top_eV": {"+1": -0.66, "0": 2.01, "-1": 5.49}, "formation_energy_with_fermi_level_in_mid_gap_eV": 1.14, "growth_for_these_energies": {"favours_the_defect": "most", "chemical_potentials_from_elements_at_0_K_eV": {"F": -4.66, "S": -1.05}, "in_equilibrium_with": ["the phases into which the crystal would decompose, in its place", "solid Li₂TiS₃ from Alexandria", "solid LiF from the Materials Project", "solid LiTiS₂ from the Materials Project"]}, "unpaired_electrons": {"+1": 0, "0": 1, "-1": 0}, "capture_of_a_carrier": {"charge_before": 0, "captures": "hole", "zero_phonon_line_eV": 2.66, "relaxation_energy_eV": 0.5, "mean_phonon_energy_meV": 45, "huang_rhys_factor": 11.0, "classical_barrier_to_nonradiative_capture_eV": 2.36, "emission_peak_if_radiative_eV": 2.17, "emission_width_at_300_K_eV": 0.42}}, "ground_state": {"method": "r²SCAN+rVV10", "program": "our DFT code", "energy_above_hull_meV_per_atom": 75, "magnetic_order": "none"}, "notes_on_the_results": {"notes": ["Aligned by the mean electrostatic potential, HSE06's valence-band top lies 0.31 eV below r²SCAN+rVV10's, and its conduction-band bottom 0.39 eV above r²SCAN+rVV10's, whose gap is 2.91 eV with the supercell's settings. These values leave out spin–orbit coupling, which narrows the ground state's gap by 0.07 eV. Unless it is said below, a deep level stays put while those edges move, so its depth changes by that edge's shift.", "At a charge of +1, it has 1 Ti at 1.86 Å and 2 Li at 2.50 to 2.65 Å, where S had 1 Ti at 2.24 Å and 3 Li at 2.53 Å (of which 1 Li is now 3.15 Å away), and lies 0.4 Å off the site. At a charge of 0, with one unpaired electron and 85% of the atoms' spin on one Ti, it has 1 Ti at 1.93 Å and 2 Li at 2.03 to 2.45 Å, where S had 1 Ti at 2.24 Å and 3 Li at 2.53 Å (of which 1 Li is now 3.74 Å away), and lies 0.8 Å off the site. At a charge of −1, it has 2 Li at 1.96 Å and 1 Ti at 2.04 Å, where S had 1 Ti at 2.24 Å and 3 Li at 2.53 Å (of which 1 Li is now 4.23 Å away), and lies 1.1 Å off the site, and one Tl atom has moved 2.1 Å off its site.", "These energies put the crystal 75 meV per atom above its competing phases of other formulas, so it is taken as level with them, which narrows the chemical potentials' range or fixes them.", "At a charge of 0 the defect can capture a hole from the valence-band top, which frees 2.66 eV. The atoms then move, by 3.9 amu^½ Å in mass-weighted distance, and give 0.50 eV to phonons, so the emission peaks at 2.17 eV. Of that relaxation, 0.16 eV is the correction for the cell's size, mostly for the ions' polarisation beyond it. The motion and its forces are only those within the cell. By the forces that set off that motion, the phonons' mean energy is 45 meV, and so the Huang–Rhys factor is 11. That makes the band 0.35 eV wide at half its height in the cold, and 0.42 eV at 300 K. The two states' parabolas cross 2.4 eV up, which is the classical barrier to capture without light. Any error in HSE06's gap passes into these energies. Stiff modes rule the phonons' mean energy, so the Huang–Rhys factor is a lower bound. The hole is taken from its band's edge, though by this method it first traps itself in this crystal, by 0.55 eV, which would lower the zero-phonon line by as much. In our tests in GaN, this method's emission peaks were 0.15 to 0.9 eV too low.", "At a charge of −1 the extra electrons spread widely from each of the search's usual starting structures that settled in PBEsol, whose conduction band lies too low. So four distorted starting structures were relaxed again at a k-point where that band lies 0.16 eV higher. The lowest structure that kept those electrons localised was relaxed in r²SCAN+rVV10 at the usual k-point, and kept them there too.", "F₂ is taken as no richer than at 1000 K and 1 bar, and all else is at 0 K. With the Fermi level less than 0.66 eV above the valence-band top its energy is below zero, so it would form until it had pushed the Fermi level back. No growth is in equilibrium with so unstable a crystal. Its own atoms' chemical potentials are on average 0.08 eV higher than those that are used, and one element's may be many times that, which would shift the formation energies, but not the levels.", "The level (0/−1) lies inside r²SCAN's own conduction band, and would leave the gap if it moved with that edge to HSE06's. Only the nearest neighbours are listed, so longer bonds may be left out. In such a compound of Tl, HSE06's gap may be too wide as well as too narrow, and the levels' depths err with it. The edges' error also passes into the formation energies of charged states, and of those with a shallow or localised carrier."], "on_the_method": {"known_error": "Twenty donors' levels were 0.15 eV from measured ones on average, but the seven deeper than 0.1 eV were 0.4 off and the worst 1.4; formation energies were 0.5 eV off for Schottky and Frenkel pairs, nearly all in halides, and a like calculation of neutral oxygen vacancies was 0.8 eV off."}}, "run_times": {"this_property": ["Our DFT code, r²SCAN single point, 2 runs (9 atoms): 7 s (256 k-points) and 8 s (54 k-points) on 4 vCPUs (AMD EPYC).", "Our DFT code, r²SCAN single point with band energies, 3 runs (9 atoms): from 8 s (54 k-points, bands at 19 k-points) to 8 s (5×5×5 k-mesh, bands at 4 k-points) on 4 vCPUs, summing to 24 s.", "Our DFT code, HSE06 single point with band energies, 2 runs (9 atoms, 54 k-points): 23 s (bands at 2 k-points) and 30 s (bands at 1 k-point) on 16 vCPUs (Intel Xeon).", "Our DFT code, r²SCAN DFPT Γ-point phonons, permittivity and Born charges with their ground state (9 atoms, 5×5×5 k-mesh, further k-points of its own for the field's response): 20 s on 16 vCPUs (Intel Xeon).", "pydefect, finite-size charge corrections, 16 runs: 2 to 3 s each on 4 vCPUs (AMD EPYC), summing to 38 s.", "Its runs, timed or not, include those on the perfect crystal, and any on an element, but not those behind its hull of competing phases."]}}